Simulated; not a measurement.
{"material": "amorphous Hf₀.₉P₀.₁O₂.₀₅ on 3C-SiC", "family": "amorphous insulators on silicon, germanium and other cubic channels", "design": {"channel": "3C-SiC", "host": "Hf", "guest": "P", "share": 0.1, "nitrogen": 0}, "what": "one cell of amorphous Hf₀.₉P₀.₁O₂.₀₅", "formula": "Hf32O74P4", "method": "Quenched from the melt with the learned potential PET-MAD, which also gave the vibrations, and relaxed with its cell in r²SCAN (our DFT code). The gap with vibrations is from one snapshot, so its difference from the gap at rest is noisy. A gap is at Γ. It passes over one filled level for every 20 anions, and up to as many empty ones that are spread over fewer than ten atoms. The optical permittivity is from r²SCAN in VASP.", "check_against_measurements": {"summary": "This method failed its check, against internal photoemission from one group on 12 channels and photoemission from seven groups on silicon. Between channels, a change in the insulator's conduction edge over the channel's valence edge was 0.68 eV off (root mean square), where 0.5 was allowed and predicting no change gives 0.70. A change of insulator was 0.69 eV off for electrons, against 0.64, and 0.87 for holes, against 0.92. Without silica, both were about twice as far off as predicting no change. Against internal photoemission, the conduction edges of insulators other than silica lay 0.5 eV too low on silicon, on average, and 0.5 eV too high on germanium. Barriers for holes were 0.7 eV too high on average, and Al₂O₃'s and HfO₂'s on silicon 0.9 to 2.3 eV too high. Nine of the alloy channels weren't compared, SiGe among them. The channel's gap, which the barrier for electrons subtracts, is unchecked, as are the density, the permittivity and the bonds.", "properties": {}}, "caveats": ["By our own rule, a cell is partly crystallised if its cations' strongest Bragg peak is over half a perfect crystal's. Glassy ones have 0.15 to 0.4 of it, and some lie between.", "The hybrid's gaps of these glasses can miss those of real films by about 2 eV either way. Silica's is 9.9 eV against a measured 8.9 (Afanas'ev and Stesmans, 2000)."], "quench_ps": 13.8, "partly_crystallised": false, "density_g_cm3": 8.184, "optical_permittivity_zz": 3.902, "gap_ev": {"r2scan": 4.723, "hse06": 5.844, "dielectric_dependent_pbe0": 6.675, "dielectric_dependent_pbe0_with_vibrations": 6.285}, "cations": {"Hf": {"anions_around": 6.562, "median_bond_angstrom": 2.109}, "P": {"anions_around": 4.0, "median_bond_angstrom": 1.532}}, "largest_force_left_ev_angstrom": 0.255, "structure_from_learned_potential": {"lattice_angstrom": [[11.321, 0.0, 0.0], [0.0, 11.321, 0.0], [0.0, 0.0, 11.321]], "sites_fractional": [["O", 0.0907, 0.969, 0.6425], ["Hf", 0.4867, 0.87, 0.8018], ["O", 0.6084, 0.7413, 0.2899], ["O", 0.474, 0.3223, 0.5363], ["O", 0.5276, 0.4942, 0.2547], ["P", 0.0035, 0.5147, 0.1439], ["Hf", 0.3207, 0.9011, 0.0472], ["P", 0.0853, 0.0595, 0.5432], ["Hf", 0.2153, 0.2427, 0.7042], ["O", 0.5777, 0.7825, 0.9341], ["Hf", 0.027, 0.0217, 0.0165], ["O", 0.8868, 0.8062, 0.6967], ["O", 0.9643, 0.7915, 0.4891], ["O", 0.1577, 0.4259, 0.8129], ["O", 0.342, 0.0439, 0.1582], ["O", 0.6851, 0.1082, 0.1321], ["Hf", 0.5104, 0.1098, 0.1228], ["O", 0.9753, 0.1364, 0.5364], ["O", 0.5096, 0.4876, 0.8136], ["O", 0.835, 0.8203, 0.287], ["Hf", 0.8047, 0.3851, 0.2846], ["Hf", 0.4703, 0.8586, 0.3455], ["Hf", 0.4534, 0.1543, 0.8375], ["O", 0.9902, 0.1909, 0.996], ["O", 0.2921, 0.8745, 0.3364], ["O", 0.5216, 0.8663, 0.512], ["O", 0.6272, 0.1104, 0.4845], ["Hf", 0.7983, 0.1925, 0.4956], ["O", 0.3484, 0.8452, 0.671], ["O", 0.7175, 0.3557, 0.1293], ["O", 0.9028, 0.3431, 0.4474], ["Hf", 0.7575, 0.9002, 0.9151], ["O", 0.2203, 0.7618, 0.1131], ["O", 0.6895, 0.2892, 0.3708], ["O", 0.7179, 0.5197, 0.723], ["P", 0.8571, 0.7831, 0.5688], ["O", 0.7675, 0.0897, 0.9057], ["Hf", 0.8612, 0.4733, 0.6145], ["O", 0.9118, 0.3354, 0.7183], ["O", 0.1951, 0.1392, 0.5552], ["Hf", 0.2292, 0.6681, 0.3609], ["O", 0.8333, 0.0701, 0.3627], ["O", 0.0727, 0.7052, 0.3099], ["O", 0.3379, 0.8285, 0.8889], ["Hf", 0.7493, 0.9636, 0.2387], ["Hf", 0.6379, 0.9766, 0.6004], ["Hf", 0.6334, 0.6202, 0.8464], ["Hf", 0.5957, 0.7296, 0.1056], ["O", 0.9912, 0.4392, 0.0343], ["O", 0.7903, 0.7089, 0.8913], ["O", 0.6036, 0.5684, 0.0253], ["Hf", 0.2104, 0.9023, 0.7666], ["O", 0.4453, 0.8081, 0.1427], ["Hf", 0.335, 0.4712, 0.8655], ["Hf", 0.5167, 0.2225, 0.4043], ["O", 0.9088, 0.6075, 0.1611], ["O", 0.9697, 0.562, 0.7432], ["O", 0.5364, 0.5554, 0.549], ["O", 0.5105, 0.0335, 0.7179], ["O", 0.052, 0.6946, 0.9859], ["O", 0.1113, 0.0294, 0.1798], ["O", 0.7129, 0.8649, 0.0867], ["O", 0.1743, 0.3811, 0.5848], ["Hf", 0.139, 0.5574, 0.6578], ["Hf", 0.4027, 0.6871, 0.5957], ["O", 0.9361, 0.8992, 0.916], ["O", 0.7761, 0.0985, 0.6496], ["O", 0.8103, 0.6551, 0.5418], ["O", 0.36, 0.3047, 0.7912], ["O", 0.128, 0.2208, 0.3336], ["O", 0.5278, 0.7109, 0.7279], ["O", 0.7626, 0.5476, 0.3491], ["Hf", 0.7627, 0.2232, 0.7745], ["P", 0.1695, 0.6615, 0.0396], ["O", 0.9014, 0.2483, 0.2126], ["O", 0.6715, 0.8986, 0.7644], ["O", 0.5917, 0.2558, 0.768], ["O", 0.5701, 0.9846, 0.2672], ["O", 0.5163, 0.2342, 0.9961], ["O", 0.8916, 0.0301, 0.1378], ["O", 0.2159, 0.4953, 0.3593], ["Hf", 0.8113, 0.2082, 0.058], ["O", 0.294, 0.085, 0.7761], ["O", 0.2549, 0.6124, 0.9519], ["Hf", 0.9079, 0.6827, 0.3485], ["O", 0.4899, 0.2565, 0.2244], ["Hf", 0.9898, 0.1134, 0.2842], ["O", 0.2227, 0.6715, 0.5342], ["O", 0.1744, 0.9583, 0.9454], ["O", 0.4652, 0.009, 0.9612], ["O", 0.0815, 0.2009, 0.7968], ["O", 0.8202, 0.3178, 0.9159], ["Hf", 0.0034, 0.3365, 0.8755], ["Hf", 0.5343, 0.398, 0.1041], ["Hf", 0.0989, 0.3831, 0.42], ["Hf", 0.5686, 0.4084, 0.6591], ["O", 0.7264, 0.3341, 0.6012], ["Hf", 0.9615, 0.719, 0.8333], ["O", 0.1368, 0.5628, 0.135], ["O", 0.0155, 0.5259, 0.5204], ["O", 0.3843, 0.4315, 0.0268], ["O", 0.3904, 0.0999, 0.3941], ["O", 0.7618, 0.8703, 0.5298], ["O", 0.1244, 0.7435, 0.7543], ["Hf", 0.5864, 0.5897, 0.3803], ["O", 0.0938, 0.0024, 0.4168], ["O", 0.3182, 0.5691, 0.7044], ["Hf", 0.2485, 0.047, 0.3156], ["O", 0.9986, 0.4462, 0.2626], ["O", 0.4169, 0.6837, 0.4029]]}, "structure_after_r2scan": {"lattice_angstrom": [[11.897, -0.246, -0.101], [-0.246, 10.436, -0.082], [-0.101, -0.082, 11.479]], "sites_fractional": [["O", 0.0857, 0.9714, 0.6498], ["Hf", 0.4728, 0.8569, 0.8216], ["O", 0.6159, 0.8004, 0.3056], ["O", 0.4918, 0.3134, 0.5303], ["O", 0.5597, 0.5546, 0.2255], ["P", 0.9854, 0.5371, 0.136], ["Hf", 0.3096, 0.9091, 0.046], ["P", 0.0722, 0.0493, 0.5407], ["Hf", 0.213, 0.2594, 0.7307], ["O", 0.4981, 0.6989, 0.9233], ["Hf", 0.0361, 0.0419, 0.0049], ["O", 0.8779, 0.7877, 0.692], ["O", 0.924, 0.8315, 0.4812], ["O", 0.1437, 0.4257, 0.7946], ["O", 0.3303, 0.0685, 0.1528], ["O", 0.6724, 0.0841, 0.1081], ["Hf", 0.5039, 0.1117, 0.1207], ["O", 0.9542, 0.0836, 0.4926], ["O", 0.535, 0.5022, 0.7904], ["O", 0.8742, 0.873, 0.2704], ["Hf", 0.8125, 0.3766, 0.3004], ["Hf", 0.4451, 0.8871, 0.3354], ["Hf", 0.4584, 0.1699, 0.8361], ["O", 0.9788, 0.2164, 0.0076], ["O", 0.2764, 0.8682, 0.3112], ["O", 0.4928, 0.871, 0.5047], ["O", 0.6176, 0.0861, 0.4988], ["Hf", 0.7852, 0.1683, 0.4997], ["O", 0.348, 0.853, 0.6808], ["O", 0.7318, 0.3538, 0.1415], ["O", 0.8981, 0.3326, 0.4568], ["Hf", 0.787, 0.8966, 0.9567], ["O", 0.2406, 0.7424, 0.1131], ["O", 0.6861, 0.2871, 0.3826], ["O", 0.7318, 0.5377, 0.7077], ["P", 0.8466, 0.7641, 0.5654], ["O", 0.7673, 0.0812, 0.901], ["Hf", 0.8764, 0.4562, 0.626], ["O", 0.9119, 0.2892, 0.7178], ["O", 0.1325, 0.1815, 0.5706], ["Hf", 0.2311, 0.6623, 0.3558], ["O", 0.7914, 0.066, 0.3497], ["O", 0.0745, 0.7053, 0.3423], ["O", 0.3173, 0.8209, 0.8907], ["Hf", 0.7149, 0.9465, 0.2297], ["Hf", 0.6217, 0.9406, 0.614], ["Hf", 0.6614, 0.6419, 0.8419], ["Hf", 0.5521, 0.6923, 0.0952], ["O", 0.9627, 0.4627, 0.0249], ["O", 0.8173, 0.7074, 0.9066], ["O", 0.6514, 0.56, 0.0055], ["Hf", 0.2161, 0.9113, 0.7663], ["O", 0.4508, 0.8407, 0.1421], ["Hf", 0.3884, 0.5177, 0.8742], ["Hf", 0.5244, 0.2033, 0.399], ["O", 0.9284, 0.6634, 0.1484], ["O", 0.9568, 0.5348, 0.774], ["O", 0.5459, 0.5711, 0.5311], ["O", 0.5313, 0.0221, 0.7411], ["O", 0.077, 0.7034, 0.9731], ["O", 0.0892, 0.017, 0.1758], ["O", 0.69, 0.8181, 0.0889], ["O", 0.229, 0.3903, 0.5903], ["Hf", 0.1678, 0.5631, 0.6686], ["Hf", 0.4138, 0.7034, 0.5762], ["O", 0.9539, 0.9099, 0.901], ["O", 0.7653, 0.0618, 0.6508], ["O", 0.8563, 0.6218, 0.5267], ["O", 0.3587, 0.3284, 0.8252], ["O", 0.1118, 0.1986, 0.3379], ["O", 0.5455, 0.7558, 0.6932], ["O", 0.7643, 0.5691, 0.3324], ["Hf", 0.7549, 0.2099, 0.7745], ["P", 0.1729, 0.6439, 0.0376], ["O", 0.8953, 0.2249, 0.2229], ["O", 0.6558, 0.8484, 0.8519], ["O", 0.592, 0.2629, 0.7641], ["O", 0.5564, 0.0301, 0.2775], ["O", 0.523, 0.2506, 0.994], ["O", 0.874, 0.0137, 0.0954], ["O", 0.2038, 0.4738, 0.3583], ["Hf", 0.8111, 0.205, 0.0547], ["O", 0.3044, 0.0956, 0.7604], ["O", 0.2424, 0.5645, 0.9602], ["Hf", 0.9145, 0.7056, 0.3314], ["O", 0.5062, 0.2726, 0.2226], ["Hf", 0.9604, 0.0681, 0.2913], ["O", 0.2436, 0.6691, 0.527], ["O", 0.1819, 0.9787, 0.945], ["O", 0.4479, 0.0146, 0.9589], ["O", 0.0939, 0.1929, 0.8345], ["O", 0.8107, 0.321, 0.9098], ["Hf", 0.9937, 0.3467, 0.8694], ["Hf", 0.5702, 0.4065, 0.0985], ["Hf", 0.1167, 0.3577, 0.4551], ["Hf", 0.5894, 0.419, 0.6433], ["O", 0.7338, 0.3219, 0.6071], ["Hf", 0.9687, 0.7193, 0.8322], ["O", 0.1209, 0.557, 0.137], ["O", 0.0397, 0.4906, 0.559], ["O", 0.4411, 0.5065, 0.0433], ["O", 0.3766, 0.0866, 0.3864], ["O", 0.723, 0.7995, 0.54], ["O", 0.1219, 0.7381, 0.7426], ["Hf", 0.6089, 0.6299, 0.3773], ["O", 0.1219, 0.9815, 0.4346], ["O", 0.3375, 0.5952, 0.7184], ["Hf", 0.2274, 0.0562, 0.3033], ["O", 0.9656, 0.4712, 0.2532], ["O", 0.4154, 0.6881, 0.3788]]}, "run_times": ["r²SCAN and HSE06 on the channel's crystal in our DFT code (8 atoms): 9 s on 16 vCPUs (AMD EPYC).", "melt, quench and vibrations of the glass with PET-MAD, 6 runs (110 atoms): 2,249 to 2,726 s each on 4 vCPUs (AMD EPYC).", "r²SCAN relaxation of the glass in our DFT code, 6 runs (110 atoms): 255 to 842 s each on 16 vCPUs (AMD EPYC).", "levels of the glass in our DFT code, once with HSE06 and twice with dielectric-dependent PBE0, 6 runs (110 atoms): 584 to 987 s each on 16 vCPUs (AMD EPYC, Intel Xeon).", "melt and quench of the insulator on the channel with PET-MAD, 10 runs (226 atoms): 1,140 to 4,640 s each on 16 vCPUs (AMD EPYC).", "r²SCAN relaxation of the stack in our DFT code, 10 runs (226 atoms): 101 to 424 s each on 16 vCPUs (AMD EPYC, Intel Xeon)."]}